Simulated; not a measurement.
{"formula": "BeSnN2", "space_group": "Pna2_1", "property": "refractive index and optical absorption", "method": {"name": "r²SCAN by independent particles, moved to HSE06's gap, without excitons, local fields, phonons or spin–orbit coupling", "program": "dft", "known_error": "In our tests on 54 crystals with direct gaps over 1.2 eV, it missed the refractive index measured below the gap by 3% on average, while Abbe numbers were about a quarter too high, and absorption near the edge was often only half the measured."}, "notes": ["The onsets share the error of HSE06's gap. In our tests on 150 semiconductors to which it gave 1 to 4 eV, HSE06 missed the measured gap by 0.3 eV on average, and was up to about 1 eV too narrow in ionic ones.", "The remaining notes are on the crystal's structure and ground state.", "The gap in r²SCAN is typically 20 to 30% too narrow, by our tests."], "values": {"refractive_index_at_long_wavelengths": 2.38, "electronic_permittivity": 5.66, "refractive_index_at_589_nm": 2.5, "refractive_index_at_589_nm_by_polarisation": {"along a": 2.46, "along b": 2.52, "along c": 2.53}, "birefringence_at_long_wavelengths": 0.06, "birefringence_at_589_nm": 0.075, "abbe_number": null, "onset_of_direct_absorption_at_1_per_μm_eV": 2.62, "onset_above_band_gap_eV": 0.07, "onset_of_direct_absorption_at_10_per_μm_eV": 3.46, "direct_absorption_at_589_nm_per_μm": 0, "efficiency_of_an_ideal_solar_cell_0.5_μm_thick_by_direct_absorption_percent": 10.2}, "structure": {"cell": {"a": 5.502, "b": 6.236, "c": 5.101}, "sites": [["Be", "4a", 0.0747, 0.1244, 0], ["Sn", "4a", 0.1036, 0.6223, 0.0032], ["N", "4a", 0.0527, 0.1014, 0.6532], ["N", "4a", 0.1032, 0.6472, 0.5959]], "relaxed_in": "r²SCAN", "starting_structure": "a guess, made by putting other elements into another crystal's structure, and relaxing or resizing it with learned potentials"}, "ground_state": {"method": "r²SCAN", "program": "dft", "energy_above_hull_meV_per_atom": 57, "magnetic_order": "none"}, "notes_on_the_results": {"notes": ["Every transition is moved up by 0.75 eV, which makes the least direct gap 2.56 eV, as in HSE06. That is also its band gap.", "The transition across r²SCAN's least direct gap, at Γ, is allowed: its Kane energy 2|p|²/m is 2.56 eV, as a mean over polarisations (0.00 along a, 7.7 along b and 0.00 along c). Another strong transition lies only 0.12 eV higher, and isn't counted.", "Some polarisation reaches 1 per μm at 2.56 eV, and at 2.69 eV all of them do, a spread of 0.12 eV. By axis, it is first reached at 2.68 eV along a, 2.56 eV along b and 2.69 eV along c.", "Up to 10 eV, the mean ε₂, smoothed, has peaks of 6.8 at 6.2 eV, 6.9 at 8.3 eV and 7.0 at 9.6 eV.", "The mean index rises by 0.1658 from 656 to 486 nm, for an Abbe number of 9.1, which doesn't count, since the crystal absorbs at or near those wavelengths.", "Sunlight (AM1.5G) offers 5.6 mA/cm² above the band gap of 2.56 eV, of which a film 500 nm thick on a mirror, with no reflection at its front, absorbs 4.9. With only the radiative loss of a perfect absorber with that gap, a film's efficiency would be 10.2%."]}, "run_times": {"this_property": ["HSE06 single point (16 atoms, 54 k-points): 11 s on 16 vCPUs (AMD EPYC).", "r²SCAN single point with independent-particle optics, 2 runs (16 atoms, 96 k-points): 11 s (1 k-point for the optics, 22 empty bands) and 2.7 min (42 empty bands) on 4 vCPUs (AMD EPYC).", "Together these used 14 vCPU-minutes."]}}